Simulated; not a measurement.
{"property": "capture of carriers at a defect's level", "host": "β-Ga₂O₃", "formula": "Ga2O3", "space_group": "C2/m", "defect": "C on a site of O next to Ti on a site of Ga", "symbol": "C_O–Ti_Ga", "level": "(+2/+1)", "lies_on": "site 1 of O's 3 kinds (3 Ga at a mean 1.91 Å in the crystal) and site 2 of Ga's 2 kinds (6 O at a mean 2.00 Å in the crystal)", "method": "Every value is calculated by DFT, and not measured, in our plane-wave PAW DFT code. Each is under its method's name: the screened hybrid HSE06; DD-r²SCAN, which is r²SCAN with a share of 1/ε∞ = 0.265 of unscreened exact exchange; the middle-range hybrid HISS; or plain r²SCAN, whose gap is too narrow. The cell has 170 sites, on r²SCAN's lattice, with one mean-value k-point and smooth cutoffs centred on 510 eV (HSE06 and HISS) and 540 eV (DD-r²SCAN and r²SCAN). Each charge's start came from a search of many sites, shapes and spins in r²SCAN and HSE06, on an earlier build. HSE06 relaxed those starts. To find two states that a downhill path joins, one charge's structure is then given the other charge and relaxed. Each method relaxed both states at those spins, and followed each along the line through the minima, with closed shells kept unpolarised. Lower electronic states were searched for at both minima's structures, and not at the other points. The points take a looser SCF tolerance than the default, which moved a test's energy by under 0.2 meV. Where the carrier leaves its orbital on the defect, the difference of the two curves is extended as a straight line. Levels have Kumagai and Oba's correction (Phys. Rev. B 89, 195205), and count from that method's own band edges. The ions beyond the cell are added, as a second vibration that a point charge displaces, to the relaxation energies, Huang–Rhys factors, light, barriers and cross-sections. Cross-sections follow Alkauskas, Yan and Van de Walle (Phys. Rev. B 90, 075202), on each method's anharmonic curves. All take HSE06's electron–phonon coupling with the bands within 26 meV of the edge, uncorrected for the cell's charge, and a point charge's Sommerfeld factor at HSE06's harmonic mean mass. That analysis is by our own code. There is no spin–orbit coupling, dispersion term, vibrational entropy or narrowing of the gap by vibrations.", "lab_check": {"result": "This kind missed most of the marks that were set before it was compared with measurements. Only its levels passed. The figures are HSE06's, mostly for Si, Ge and GaN, and no gate oxide or silicon nitride was checked.", "levels": "Passed in HSE06 and DD-r²SCAN, and missed in the other two. 55 of 57 were found, and missed by 0.13 eV on average (10% of the gap), and by up to 0.67. DD-r²SCAN's missed by 0.13, HISS's by 0.18 and r²SCAN's by 0.28. Differences within a host missed by 0.14 eV, which is 90% of their mean size, though those over 0.2 eV had the right sign in 93% of pairs. The only three in oxides (Ga₂O₃ and ZnO) were all about 0.4 eV too shallow (34 to 71% of their depth). HSE06's gaps of GaN and AlN are 8% too narrow, and the other hybrids' 5 to 16% too wide. Oxides' gaps may be further off.", "relaxation_energies": "Missed. 20 were too large by 0.17 eV on average (53% of the measured mean), as an offset and not a factor, and the other hybrids' were larger still. In GaN about 0.07 eV of that comes from how the measured ones are defined. Changes within a host were good to 28%, and those over 0.1 eV had the right sign in 96% of pairs. Ten phonon energies were 37% too low, largely as they leave out the ions beyond the cell.", "light": "Missed. All 16 energies were too low, by 0.45 eV on average (17%; DD-r²SCAN's missed by 12% and HISS's by 11%) and by up to 1.3 in ZnO, though changes over 0.2 eV within a host all had the right sign. Ten widths in GaN were within 11% on average, but their order was unreliable.", "cross_sections": "Missed badly. 30 of 44 got a value. The 16 that release under three times their relaxation energy were off by a median factor of 10, and by up to 10⁵. The other 14 were off by a median factor of about 6,000, and by up to 10¹⁰ or more, nearly all too low, as were all 7 at attractive centres.", "barriers": "Missed. The cross-sections' own had a value for only 11, which missed by 0.02 eV on average, or as much as their size. Of the 16 classical barriers on the curves, 8 were under 0.1 eV, and the rest were 0.12 to 2.3 eV. So a high barrier or a small cross-section here doesn't show that the real capture is slow."}, "known_error": "A random sample, of 69 levels of 25 defects, was repeated in HSE06 in a cell about twice as large, at one k-point. In gaps over 2 eV the levels moved by 0.3% of the gap on average, the relaxation energies by 1.5% of their mean and the barriers by 5% of theirs. In narrower gaps those were 1.3%, 7% and 27%, the last mostly in a few cases. Cross-sections typically moved under twofold, but at worst by over 10⁵ (in Ge). By the later, fuller set of those repeats, about one in nine distances between the minima, and one in seven Huang–Rhys factors, moved by 10% or more. Searching 26 crossings in all coordinates changed their barriers by about 20% of their mean, and lowered 5 by over 0.1 eV. In a small cell, VASP's HSE06 repeated 172 sums of the two relaxation energies to 0.3% of their mean in the wider gaps, and to 0.5% in the narrower. In one more it ended in another electronic state, and was 55% higher. A barrier that rests on an extended curve is rough. Searching 61 defects again, with three times the random moves, found a lower state at 7 of their 183 stable charges (4%).", "definitions": "Q is the mass-weighted distance along the straight line from the higher charge's minimum (x = 0) to the lower's (x = 1). A charge's relaxation energy is its energy at the other's structure above its own minimum. Its phonon energy is from the cell's curvature along Q about that minimum, and its Huang–Rhys factor counts the phonons in its relaxation. A barrier on the curves is the least classical energy at which the two states meet, with the carrier at its band's edge. Tunnelling or a crossing off the line can make a real activation energy far lower, and a repulsive centre's field adds to it. Marcus's is (released − λ)²/4λ, for the mean relaxation energy λ, where the two are within twofold. A capture is inverted if it releases more than the final charge's relaxation energy. Light's energies are vertical ones, between the level and that band's edge. They're given where they lie in the gap and both charges keep the carrier on the defect, and don't show that it glows. A width is at half height, for a Gaussian. It takes one vibration along the line for all those in the cell, and so is narrower than they would give wherever soft and stiff ones both take part. A cross-section is for direct capture by many phonons alone, into one final structure, and is the coefficient over √(3kT/m), with the density-of-states mass. It leaves out capture through excited or hydrogen-like states, other vibrations, Auger capture and light, so a real one can be far larger. The carrier is taken to be in its band, though many oxides trap holes by themselves. A host's atom between the sites, with an empty site beside it, has sometimes just swung aside by about 1 Å, with its bonds whole. A small v is a vacancy.", "notes_with_values_in_HSE06_unless_they_name_another_method": ["In this host HSE06 traps a hole with no defect, about 0.24 eV from its band's edge. So a defect binds one only by as much as its level is deeper than that.", "Some of these results are doubtful; see the notes after them."], "band_gap_eV": {"HSE06": 4.21, "DD-r²SCAN": 5.54, "HISS": 5.39, "r²SCAN": 3.02}, "level_above_valence_band_eV": {"HSE06": 2.84, "DD-r²SCAN": 3.65, "HISS": 3.57, "r²SCAN": 1.99}, "distance_between_the_minima_u½Å": {"HSE06": 4.32, "DD-r²SCAN": 3.98, "HISS": 4.94, "r²SCAN": 4.11}, "longest_move_of_an_atom_Å": {"HSE06": 0.39, "DD-r²SCAN": 0.34, "HISS": 0.45, "r²SCAN": 0.37}, "part_of_each_relaxation_energy_from_ions_beyond_the_cell_eV": 0.3, "states": [{"charge": 2, "net_spin_μB": 1, "structure_in_HSE06": "One C lies 0.99 Å from a 3-fold site of O, with 1 O at 1.35 Å, 1 Ga at 1.99 Å and 1 Ti at 2.02 Å. One Ti lies on a 6-fold site of Ga, with 5 O at 1.92 to 2.10 Å and 1 C at 2.02 Å. Those two atoms are 2.02 Å apart. Of the host's other atoms, these have drawn apart: Ga–O from 1.94 to 3.02 Å.", "relaxation_energy_eV": {"HSE06": 1.4, "DD-r²SCAN": 1.44, "HISS": 1.65, "r²SCAN": 1.28}, "phonon_energy_meV": {"HSE06": 25, "DD-r²SCAN": 26, "HISS": 25, "r²SCAN": 24}, "Huang_Rhys_factor": {"HSE06": 49.0, "DD-r²SCAN": 47.0, "HISS": 58.0, "r²SCAN": 44.0}}, {"charge": 1, "net_spin_μB": 0, "structure_in_HSE06": "One O lies between the sites, with 1 C at 1.45 Å and 2 Ga at 1.89 to 2.13 Å. One C lies 0.70 Å from a 3-fold site of O, with 1 O at 1.45 Å, 1 Ga at 1.95 Å and 1 Ti at 1.95 Å. One Ti lies on a 6-fold site of Ga, with 5 O at 1.92 to 2.16 Å and 1 C at 1.95 Å. A 3-fold site of O is empty, 1.08 Å from the O, 2.41 Å from the C and 3.65 Å from the Ti.", "relaxation_energy_eV": {"HSE06": 1.13, "DD-r²SCAN": 1.17, "HISS": 1.21, "r²SCAN": 1.04}, "phonon_energy_meV": {"HSE06": 21, "DD-r²SCAN": 22, "HISS": 21, "r²SCAN": 21}, "Huang_Rhys_factor": {"HSE06": 43.0, "DD-r²SCAN": 43.0, "HISS": 47.0, "r²SCAN": 39.0}}], "electron_capture": {"reaction": "C_O–Ti_Ga(+2) + e⁻ → C_O–Ti_Ga(+1)", "centre": "attractive", "energy_released_eV": {"HSE06": 1.37, "DD-r²SCAN": 1.89, "HISS": 1.82, "r²SCAN": 1.04}, "barrier_on_the_curves_eV": {"HSE06": 0.02, "r²SCAN": 0.0}, "Marcus's_barrier_eV": {"HSE06": 0.0, "DD-r²SCAN": 0.07, "HISS": 0.03, "r²SCAN": 0.0}, "emitted_light_eV": {"HSE06": 0.24, "DD-r²SCAN": 0.73, "HISS": 0.61}, "its_width_at_0_K_eV": {"DD-r²SCAN": 0.47, "HISS": 0.45}, "absorbed_light_that_frees_the_carrier_eV": {"HSE06": 2.77, "DD-r²SCAN": 3.33, "HISS": 3.46, "r²SCAN": 2.31}, "doubts_on_the_cross_section": "A value over 1.6e-13 cm² passes what s-wave scattering allows at 300 K, so it only shows that the capture is very fast.", "direct_multiphonon_cross_section_at_300_K_cm²": {"HSE06": 1.1e-13, "DD-r²SCAN": 3e-15, "HISS": 1.1e-14, "r²SCAN": 1.7e-13}, "its_range_among_the_hybrids_in_decades": 1.6, "in_HSE06": {"coupling_eV_per_u½Å": 0.022, "coupling_taken_at": "C_O–Ti_Ga(+1)", "Sommerfeld_factor_at_300_K": 15.0, "coefficient_at_300_K_cm³_per_s": 2.5e-06, "cross_section_cm²": {"150 K": 2e-13, "450 K": 7.6e-14}, "its_activation_energy_near_300_K_eV": -0.02}}, "hole_capture": {"reaction": "C_O–Ti_Ga(+1) + h⁺ → C_O–Ti_Ga(+2)", "centre": "repulsive", "energy_released_eV": {"HSE06": 2.84, "DD-r²SCAN": 3.65, "HISS": 3.57, "r²SCAN": 1.99}, "Marcus's_barrier_eV": {"HSE06": 0.49, "DD-r²SCAN": 1.06, "HISS": 0.81, "r²SCAN": 0.15}, "emitted_light_eV": {"HSE06": 1.44, "DD-r²SCAN": 2.21, "HISS": 1.93, "r²SCAN": 0.71}, "its_width_at_0_K_eV": {"HSE06": 0.51, "DD-r²SCAN": 0.53, "HISS": 0.52, "r²SCAN": 0.49}, "absorbed_light_that_frees_the_carrier_eV": {"HSE06": 3.97, "DD-r²SCAN": 4.81, "HISS": 4.78}, "doubts_on_the_cross_section": "A point charge overstates the repulsion of so heavy or weakly screened a carrier.", "direct_multiphonon_cross_section_at_300_K_cm²": {"HSE06": "under 1e-24", "DD-r²SCAN": "under 1e-24", "HISS": "under 1e-24", "r²SCAN": 1e-21}, "in_HSE06": {"coupling_eV_per_u½Å": 0.0045, "coupling_taken_at": "C_O–Ti_Ga(+2)", "Sommerfeld_factor_at_300_K": 1.4e-05}}, "agreement_between_methods": {"the_level_lies": {"in the gap's upper half": "HSE06, DD-r²SCAN, HISS and r²SCAN"}, "the_lower_barrier_on_the_curves_is": {"the electron's": "HSE06, DD-r²SCAN, HISS and r²SCAN"}, "the_electron's_capture_is": {"inverted": "HSE06, DD-r²SCAN and HISS", "not inverted": "r²SCAN"}, "the_hole's_capture_is": {"inverted": "HSE06, DD-r²SCAN, HISS and r²SCAN"}, "range_of_λ_among_the_hybrids_as_percent_of_its_mean": 12}, "atoms_in_HSE06": {"orbital_that_takes_the_carrier": "By Löwdin's projections at x = 0.5 and one k-point, which can make like atoms differ, it has 37% on C1 (mostly p), 25% on Ti1 (mostly d), 11% on O1 (mostly p) and 7% on Ga2 (mostly p), and 1% on the half of the atoms that is furthest from the defect.", "bonds_and_near_distances_that_change_most_Å_from_+2_to_+1": ["Ga2–C1 3.064 → 2.398", "O8–Ga2 1.917 → 2.182", "O1–Ga3 2.248 → 2.130", "O1–C1 1.347 → 1.452", "Ga4–O7 2.172 → 2.075", "Ga2–O6 2.015 → 2.110"], "columns": "atom | place at x = 0, in Å from the defect's middle | move to x = 1, in Å | moments at x = 0 and 1, in μB | Bader charges likewise", "nearest_atoms": ["C1 | 0.49 0.45 -0.75 | -0.14 0.24 0.12 | 0.39 0.00 | -0.18 -0.63", "Ti1 | -0.49 -0.45 0.75 | -0.02 0.08 -0.02 | 0.25 0.00 | 2.25 2.21", "O1 | 1.74 0.12 -1.14 | -0.04 0.21 0.07 | 0.12 0.00 | -1.27 -1.23", "O2 | -2.37 -0.37 0.35 | -0.03 0.00 0.01 | 0.00 0.00 | -1.32 -1.32", "O3 | -0.19 -2.00 -0.39 | 0.02 0.02 0.01 | 0.04 0.00 | -1.30 -1.32", "Ga1 | -0.60 1.08 -2.29 | -0.05 0.00 0.03 | 0.03 0.00 | 1.79 1.78", "O4 | 1.39 -0.42 1.57 | -0.01 0.01 0.01 | 0.00 0.00 | -1.34 -1.34", "O5 | -0.64 -1.94 2.19 | -0.01 -0.02 0.01 | 0.00 0.00 | -1.34 -1.35", "O6 | -0.68 1.15 2.11 | 0.02 -0.02 0.09 | 0.02 0.00 | -1.35 -1.36", "Ga2 | -0.53 2.79 0.95 | 0.17 -0.22 -0.27 | 0.03 0.00 | 2.00 1.88", "Ga3 | 2.60 1.26 -2.88 | -0.06 0.02 0.10 | 0.00 0.00 | 2.04 2.04", "O7 | 1.37 2.61 1.42 | 0.08 0.03 0.05 | 0.01 0.00 | -1.34 -1.34", "O8 | -0.66 4.21 2.23 | 0.03 -0.05 -0.08 | 0.00 0.00 | -1.35 -1.34", "Ga4 | 1.25 4.20 2.89 | -0.02 -0.03 -0.04 | 0.00 0.00 | 2.05 2.05"]}, "curves_in_HSE06": {"columns": "x | Q in u½Å | the cell's energy in eV above its own minimum, of C_O–Ti_Ga(+2) | of C_O–Ti_Ga(+1). Brackets mark a point that the curve leaves out, as one charge's electrons are changing their state there or before it, and a dash one that wasn't obtained.", "points": ["-1.22 | -5.25 | 2.632 | (4.552)", "-0.93 | -4.01 | 1.427 | (3.300)", "-0.64 | -2.75 | 0.626 | 2.316", "-0.34 | -1.46 | 0.164 | 1.517", "0.00 | 0.00 | 0.000 | 0.833", "0.25 | 1.08 | 0.079 | 0.470", "0.50 | 2.16 | 0.300 | 0.214", "0.75 | 3.24 | 0.645 | 0.056", "1.00 | 4.32 | 1.105 | 0.000", "1.40 | 6.05 | 2.115 | 0.193", "1.68 | 7.25 | 3.131 | 0.679", "1.91 | 8.23 | 4.327 | 1.488", "2.10 | 9.08 | (5.779) | 2.699"]}, "host_crystal": {"primitive_cell_Å": ["0.0000 3.0398 0.0000", "-1.3888 0.0000 5.6410", "6.1283 -1.5199 0.0022"], "supercell_matrix": [[-2, -2, -1], [-4, 1, 0], [1, -1, -2]], "nearest_image_Å": 12.6, "means_over_directions_in_r²SCAN": {"optical_permittivity": 3.78, "static_permittivity": 11.0, "mean_longitudinal_optical_phonon_meV": 80}, "masses_of_one_band_and_valley_in_HSE06": {"electron": {"density_of_states": 0.27, "harmonic_mean": 0.27}, "hole": {"density_of_states": 3.7, "harmonic_mean": 3.6}}}, "notes_on_the_results": {"notes_with_values_in_HSE06_unless_they_name_another_method": ["C_O–Ti_Ga(+2) is never the lowest charge (a negative U), by at least 0.39 eV: +3 and +1 are equal at 2.00 eV from the valence band's edge, though their lowest states and its own aren't all on one kind of site.", "This C_O–Ti_Ga(+1) lies 1.23 eV above the lowest that was found at that charge, which lies on site 2 of Ga's 2 kinds (6 O at a mean 2.00 Å in the crystal) and site 3 of O's 3 kinds (3 Ga at a mean 1.87 Å in the crystal). The level between the two charges' lowest states, which needs a change of site, is at 1.61 eV from the valence band's edge.", "At the other charge's structure C_O–Ti_Ga(+1) has a lower electronic state than the one whose values are given: by 0.15 eV in DD-r²SCAN (net spin 0 μB) and 0.22 eV in HISS (net spin 0 μB).", "In the search for starts this pair at +2 lay above its separated parts at every Fermi level, so there it isn't bound, and would last only while they can't move."]}, "run_times": ["HSE06 relaxation and search for lower electronic states in our DFT code, 4 runs (170 atoms): 30 to 42 s each on one H100.", "HSE06 in our DFT code: both charges' relaxations, the points of both curves, and the searches for lower electronic states (170 atoms): 314 s on one H100.", "HSE06 relaxation of the perfect supercell, and band edges in the primitive cell, in our DFT code (170 atoms): 19 s on one H200.", "HSE06 electron–phonon couplings with the band edges in our DFT code (170 atoms): 167 s on one H100.", "DD-r²SCAN in our DFT code: both charges' relaxations, the points of both curves, and the searches for lower electronic states (170 atoms): 329 s on one H100.", "DD-r²SCAN relaxation of the perfect supercell, and band edges in the primitive cell, in our DFT code (170 atoms): 17 s on one H200.", "HISS in our DFT code: both charges' relaxations, the points of both curves, and the searches for lower electronic states (170 atoms): 354 s on one H100.", "HISS relaxation of the perfect supercell, and band edges in the primitive cell, in our DFT code (170 atoms): 51 s on one H200.", "r²SCAN in our DFT code: both charges' relaxations, the points of both curves, and the searches for lower electronic states (170 atoms): 1,326 s on 32 vCPUs (AMD EPYC 9755).", "r²SCAN relaxation of the perfect supercell, and band edges in the primitive cell, in our DFT code (170 atoms): 20 s on 32 vCPUs (AMD EPYC)."]}